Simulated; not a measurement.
{"formula": "Ti9Se2", "space_group": "Pbam", "property": "pair of antisites", "of": {"defect": "Se and Ti on each other's sites", "charge": 0}, "method": {"name": "r²SCAN supercell, relaxed in a fixed cell", "program": "dft", "known_error": "It wasn't checked against measurement; in our tests larger cells changed it by up to 0.52 eV, and may change it by more where the two atoms aren't neighbours or leave their sites."}, "notes": ["Two nearby atoms of unlike elements, from among Se and Ti, were exchanged in an antiferromagnetic supercell of 132 atoms that repeats every 12.4 Å, and all atoms were relaxed in the fixed cell.", "An element's sites are numbered in the order in which the structure lists them.", "The remaining notes are on the crystal's structure and ground state.", "r²SCAN can give a metal moments that are too large, or that the real one lacks, and can choose the wrong order."], "structure": {"cell": {"a": 6.856, "b": 15.548, "c": 3.439}, "sites": [["Ti", "2a", 0, 0, 0], ["Ti", "4g", 0.1092, 0.4203, 0], ["Ti", "4g", 0.2195, 0.2095, 0], ["Ti", "4h", 0.0992, 0.8599, 0.5], ["Ti", "4h", 0.2165, 0.5555, 0.5], ["Se", "4h", 0.0159, 0.3019, 0.5]], "relaxed_in": "r²SCAN", "starting_structure": "a calculated one from the Materials Project"}, "values": {"energy_to_exchange_two_nearby_atoms_eV": 1.81}, "ground_state": {"method": "r²SCAN", "program": "dft", "energy_above_hull_meV_per_atom": 8, "magnetic_order": "antiferromagnetic"}, "notes_on_the_results": {"notes": ["The cheapest pair is Se–Ti2 (2.60 Å), whose exchange takes 1.81 eV.", "The mean distance to the atoms that were nearest to each site goes from 2.66 to 2.76 Å with Ti on Se's site (1 Se and 8 Ti, which end at 2.53 to 2.94 Å) and from 2.78 to 2.75 Å with Se on Ti2's site (8 Ti and 1 Se, which end at 2.49 to 3.26 Å). Those atoms are each site's nearest before the swap, and needn't be so afterwards. The distances that shorten by 0.4 Å or more, to under 3.6 Å, are 1 Se–Ti from 3.44 to 2.71 Å and 2 Ti–Ti from 4.41 to 3.57 Å. In all, 1 Se and 1 Ti move by 0.6 to 0.7 Å.", "The exchanged atoms' moments: Ti −0.3 μB, against −0.7 on its own site. Each is counted in a sphere whose size follows the atom's shortest bond, so part of a change can come from that. It has a net moment of 1.96 μB.", "A learned potential (PET-OMat) gave DFT its first guesses, and found no other low minimum by pushing the atoms around this pair, leaving aside any in which it goes back. Also relaxed: another Se–Ti2 (2.60 Å), 0.05 eV higher; Se–Ti4 (2.63 Å), 0.61 eV higher; Se–Ti3 (2.64 Å), 0.63 eV higher; Se–Ti4 (2.64 Å), 0.65 eV higher; another Se–Ti3 (2.64 Å), 0.66 eV higher; Se–Ti2 (4.77 Å), 0.76 eV higher; Se–Ti2 (4.76 Å), 0.79 eV higher; Se–Ti2 (4.73 Å), 0.86 eV higher; another Se–Ti2 (4.73 Å), 0.86 eV higher; Se–Ti3 (2.67 Å), 0.88 eV higher; another Se–Ti3 (2.67 Å), 0.90 eV higher; Se–Ti1 (4.84 Å), 1.12 eV higher; and 6 more. Part of that comparison is only on the relaxation's coarser k-points. Further pairs were relaxed only with that potential, which puts Se–Ti5 (4.25 Å), Se–Ti5 (4.24 Å), Se–Ti5 (4.17 Å) and 3 more higher, though it can misrank them. The relaxation kept any symmetry that the pair has, which may be all that stops its atoms from going back."]}, "run_times": {"this_property": ["Choice of a supercell: 1 s on 16 vCPUs (Intel Xeon).", "The learned potential PET-OMat, relaxations of a supercell with an antisite pair (132 atoms, 25 defect positions): 2.4 min on 16 vCPUs (AMD EPYC).", "r²SCAN relaxation in a fixed cell, 21 runs (132 atoms, 8 k-points, spin-polarised): from 14 min (5 steps) to 2.1 h (16 steps) on 16 vCPUs (Intel Xeon), summing to 15 h.", "r²SCAN single point, 35 runs (spin-polarised): from 1.9 min (44 atoms, 24 k-points) to 40 min (132 atoms, 8 k-points) on 16 vCPUs, summing to 11 h.", "r²SCAN single point, 2 runs (132 atoms, 72 k-points, spin-polarised): 48 to 57 min each on 32 vCPUs (Intel Xeon).", "Together these used 482 vCPU-hours.", "Its runs, timed or not, include those on the perfect crystal."]}}